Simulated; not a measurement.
{"film": "amorphous Ge₂As₃Se₅", "guest": "Re", "method": "Plane-wave PAW DFT in our DFT code, at Γ, in fixed periodic cells with one added atom of the guest. Many starts were proposed by a learned potential, and r²SCAN found every structure here, with a cutoff of 330 eV, coarse grids and a held total spin. Energies are single points at those structures, with a free spin and the program's search for lower electronic states, in r²SCAN, r²SCAN+rVV10 and PBEsol at 570 eV, and in HSE06 and DD-PBE0 at 510 eV. (The cutoffs are smooth, and the program's warnings quote their upper ends, 10% higher.) Another method may prefer another site, spin or path than r²SCAN's. DD-PBE0 is PBE0 with 1/ε∞ of exact exchange, here 0.14. A full shell with a wide gap was tested for a magnetic state only in r²SCAN. There is no spin–orbit coupling, and no thermal or zero-point term. A cell's highest filled and lowest empty Kohn–Sham levels are given where they lie at the guest, shifted for its images, which can put them outside the gap.", "cells": "The film is modelled by 6 periodic cells, with no surface, which were chosen from 10 for a low energy and a wide gap. First a learned NEP potential quenched them from the melt at a median rate of about 0.5 K/ps under 0.3 GPa, and the learned PET-MAD-S 1.6 annealed those. r²SCAN, in an earlier build of our DFT code, then aged each by keeping whichever of over 100 local disturbances lowered it, and r²SCAN+rVV10 relaxed it to zero stress. This record uses 2 of them.", "check_against_measurements": "We found no measured energy of solution or charge level to check these against. In As₂Se₃, cells with Cu, Ag or Au are stablest at −1 at mid-gap, while tracers of all three drift as about +1 in the real glass. In HSE06, +1 lies under 0.1 eV higher (4% of the gap or less). The guest's Bader charge is nearly the same at both, so the glass holds the two further electrons. Ten ions' bonds in silica, two silicate glasses and As₂Se₃ were a mean of 3.7% from those in X-ray absorption, and mostly too long, which missed our mark of 3%. The measured ions have compensating charges nearby, which these lack, and six are in a glass of another composition.", "known_errors": "Cells scatter by a median 0.14 eV, and in 10 trials another seed's first search moved the stablest energy by a mean of 0.15 eV (each about 6% of a typical one), and at worst by 0.65 eV. In cells four times as large, 9 energies at charge +1 moved by a mean of 0.02 eV (about 1%), 16 at +2 by 0.10 eV (2%), and 10 at higher charges by 0.25 eV (5%), and at worst by 0.53 eV. About a tenth of charged sites have a potential that is centred away from the guest, and can be further off. VASP's r²SCAN, at the same structures, differed from 21 energies of solution by a mean of 0.04 eV (1.5%). A search twice as hard found a site over 0.1 eV lower for 16 of 81 charges, and ended that much higher for 3. Real films have rarer and deeper sites, and other defects, than a few small cells do, and their density may differ.", "film_alone": {"atoms_in_a_cell": {"As": 30, "Ge": 20, "Se": 50}, "density_g_per_cm3": 4.48, "r²SCAN_permittivity_at_Γ_as_a_median_of_three_cells": {"static": 9.21, "optical": 6.99}, "gap_at_Γ_eV": {"r²SCAN": 1.32, "r²SCAN+rVV10": 1.31, "PBEsol": 1.06, "HSE06": 1.78, "DD-PBE0": 1.85}, "flaws_summed_over_these_cells": {"As with 4 bonds": 1, "Ge with 3 bonds": 2, "Ge with 2 bonds": 2, "Se with 3 bonds": 3, "Se with 1 bonds": 2}}, "definitions": "An energy of solution is that of moving one atom from its own crystal (hcp Re, relaxed in each semilocal method on a dense mesh), or from the vacuum, to the lowest site found in a cell. Any electrons go to or from the middle of that method's gap. A real contact sets another Fermi level, and each eV higher adds the charge × 1 eV, so a negative energy needn't mean that the metal dissolves. A charge is the whole cell's, and needn't be the guest's oxidation state. Its images are corrected by Kumagai and Oba's scheme. Charges from 0 to +5 were tried. A learned potential relaxed over 100 starts in a cell, in its voids and its bonds, and at each charge r²SCAN relaxed the lowest few and some others. The guest replaces no atom, so a slow reaction with the film could end lower. A charge has values only if r²SCAN leaves no loose electron, hole or spin in the film in at least half of the cells, though the film's own bonds may take up or give a pair of electrons. A level under 0 or over the gap lies in a band. Two of the film's atoms count as bonded up to 0.33 Å over their covalent radii's sum, unless both are Si, Ge, B or P and they share two or more N, O or C neighbours. A bond is listed as broken or made only if their distance also changes by over 0.5 Å, and a metal's contacts with metals, Si or Ge aren't listed.", "stablest_charge_at_mid-gap": {"r²SCAN": "0", "r²SCAN+rVV10": "0", "PBEsol": "+1", "HSE06": "0", "DD-PBE0": "0"}, "its_mean_energy_of_solution_eV": {"from_its_crystal": {"r²SCAN": 1.19, "r²SCAN+rVV10": 1.21, "PBEsol": 1.13}, "from_the_free_atom": {"r²SCAN": -6.32, "r²SCAN+rVV10": -6.75, "PBEsol": -7.66, "HSE06": -5.61, "DD-PBE0": -5.9}}, "references'_moments_μB": {"the_free_atom": 5.0}, "mean_charge_levels_over_the_valence_edge_eV": {"r²SCAN": {"+5/+3": -0.83, "+3/+2": -0.15, "+2/+1": -0.01, "+1/0": 0.29}, "r²SCAN+rVV10": {"+5/+3": -0.83, "+3/+2": -0.16, "+2/+1": -0.04, "+1/0": 0.31}, "PBEsol": {"+5/+3": -0.78, "+3/+2": -0.32, "+2/+1": -0.31, "+1/0": 0.64}, "HSE06": {"+5/+3": -0.57, "+3/+2": 0.12, "+2/+1": 0.35, "+1/0": 0.53}, "DD-PBE0": {"+5/+3": -0.52, "+3/+2": 0.11, "+2/+1": 0.25, "+1/0": 0.77}}, "methods_agree_on": {"the_stablest_charge": false, "the_sign_from_its_crystal": true, "the_sign_from_the_free_atom": true}, "by_charge": {"0": {"mean_from_its_crystal_eV": {"r²SCAN": 1.19, "r²SCAN+rVV10": 1.21, "PBEsol": 1.24}, "mean_from_the_free_atom_eV": {"r²SCAN": -6.32, "r²SCAN+rVV10": -6.75, "PBEsol": -7.55, "HSE06": -5.61, "DD-PBE0": -5.9}, "r²SCAN_lowest_sites": {"cell 1": {"from_its_crystal_eV": 1.05, "film's_bonds_changed": {"broken": {"As–Se": 3, "As–Ge": 1, "Ge–Se": 1}, "made": {"As–Se": 1, "As–As": 1, "Ge–Se": 1}}, "neighbours_Å": "Se 2.48, As 2.48, Ge 2.55, As 2.56, Se 2.56, Se 2.59, Ge 2.61", "guest's_Bader_charge_e": 0.52, "cell's_moment_μB": 1.0, "guest's_Hirshfeld_moment_μB": 0.58, "highest_filled_level": {"over_the_film's_valence_edge_eV": 0.22, "share_on_the_guest": 0.27}, "lowest_empty_level": {"over_the_film's_valence_edge_eV": 0.86, "share_on_the_guest": 0.29}, "atoms_within_3.6_Å_of_the_guest_xyz": "Se 0.72 -2.30 0.57; As -0.28 0.37 2.43; Ge -2.50 -0.30 0.42; As 1.85 0.85 1.54; Se -0.87 2.40 -0.21; Se -0.72 -1.46 -2.02; Ge 1.83 1.07 -1.51"}, "cell 2": {"from_its_crystal_eV": 1.33, "film's_bonds_changed": {"broken": {"As–Se": 4, "Ge–Se": 1}, "made": {"As–As": 1, "Ge–Se": 1}}, "neighbours_Å": "Se 2.40, Se 2.42, As 2.50, As 2.55, Se 2.60, Se 2.67", "guest's_Bader_charge_e": 0.79, "cell's_moment_μB": 3.0, "guest's_Hirshfeld_moment_μB": 1.29, "atoms_within_3.6_Å_of_the_guest_xyz": "Se 1.05 -0.10 -2.16; Se -0.62 2.33 0.30; As -2.20 -0.72 -0.95; As 1.11 0.45 2.25; Se 1.61 -1.98 0.50; Se -0.90 -0.96 2.33"}}}, "+1": {"mean_from_its_crystal_eV": {"r²SCAN": 1.56, "r²SCAN+rVV10": 1.55, "PBEsol": 1.13}, "mean_from_the_free_atom_eV": {"r²SCAN": -5.94, "r²SCAN+rVV10": -6.41, "PBEsol": -7.66, "HSE06": -5.25, "DD-PBE0": -5.74}, "r²SCAN_lowest_sites": {"cell 1": {"from_its_crystal_eV": 1.52, "charge_correction_in_that_eV": 0.12, "film's_bonds_changed": {"broken": {"As–Se": 2, "As–As": 1, "Ge–Se": 1}, "made": {"Ge–Se": 1}}, "neighbours_Å": "Se 2.23, Se 2.50, As 2.57, As 2.57, As 2.66, Se 2.67, Se 2.85", "guest's_Bader_charge_e": 0.71, "cell's_moment_μB": 0, "lowest_empty_level": {"over_the_film's_valence_edge_eV": 0.55, "share_on_the_guest": 0.29}, "atoms_within_3.6_Å_of_the_guest_xyz": "Se 2.11 0.22 -0.67; Se -1.60 0.95 -1.66; As -0.09 2.35 1.02; As -0.01 -2.38 0.97; As 0.54 0.60 2.53; Se -1.02 -2.16 -1.20; Se -2.54 -0.37 1.23; Ge -2.40 2.01 1.75"}, "cell 2": {"from_its_crystal_eV": 1.6, "charge_correction_in_that_eV": 0.12, "film's_bonds_changed": {"broken": {"As–As": 1, "As–Se": 1, "Ge–Se": 3}, "made": {"As–Se": 3, "Ge–Se": 1}}, "neighbours_Å": "Ge 2.38, Se 2.39, Se 2.48, Se 2.49, Ge 2.50, Se 2.60", "guest's_Bader_charge_e": 0.58, "cell's_moment_μB": 0, "lowest_empty_level": {"over_the_film's_valence_edge_eV": 0.62, "share_on_the_guest": 0.32}, "atoms_within_3.6_Å_of_the_guest_xyz": "Ge 1.81 0.07 -1.55; Se -1.11 -1.71 -1.25; Se -1.33 1.91 -0.85; Se 1.61 -1.11 1.54; Ge 0.74 2.21 0.90; Se -1.48 -0.44 2.09"}}}, "+2": {"mean_from_its_crystal_eV": {"r²SCAN": 2.23, "r²SCAN+rVV10": 2.25, "PBEsol": 1.97}, "mean_from_the_free_atom_eV": {"r²SCAN": -5.28, "r²SCAN+rVV10": -5.71, "PBEsol": -6.81, "HSE06": -4.71, "DD-PBE0": -5.07}, "r²SCAN_lowest_sites": {"cell 1": {"from_its_crystal_eV": 2.01, "charge_correction_in_that_eV": 0.43, "film's_bonds_changed": {"broken": {"As–Se": 1, "Ge–Se": 1}, "made": {"As–Se": 1, "Ge–Se": 1}}, "neighbours_Å": "Ge 2.48, Se 2.52, Se 2.53, Se 2.53, Se 2.53, Se 2.55", "guest's_Bader_charge_e": 0.65, "cell's_moment_μB": 1.0, "guest's_Hirshfeld_moment_μB": 0.74, "highest_filled_level": {"over_the_film's_valence_edge_eV": -0.33, "share_on_the_guest": 0.41}, "lowest_empty_level": {"over_the_film's_valence_edge_eV": 0.4, "share_on_the_guest": 0.4}, "atoms_within_3.6_Å_of_the_guest_xyz": "Ge 1.78 1.68 0.38; Se -2.26 -1.05 0.37; Se 1.57 -1.86 0.69; Se -0.69 0.71 2.33; Se -1.20 1.91 -1.14; Se 0.81 -0.77 -2.29; Ge -0.27 1.14 -3.27; Ge -1.47 -1.64 2.73"}, "cell 2": {"from_its_crystal_eV": 2.44, "charge_correction_in_that_eV": 0.39, "film's_bonds_changed": {"broken": {"As–As": 1, "As–Ge": 1, "As–Se": 1, "Ge–Se": 1}, "made": {"Ge–Se": 1}}, "neighbours_Å": "As 2.23, Se 2.46, As 2.48, Ge 2.54, Se 2.57, Se 2.68", "guest's_Bader_charge_e": 0.52, "cell's_moment_μB": 1.0, "atoms_within_3.6_Å_of_the_guest_xyz": "As 1.36 -1.76 0.07; Se 0.12 1.58 1.88; As -2.19 -0.86 -0.82; Ge 2.19 0.96 -0.87; Se -0.31 0.55 -2.49; Se -1.83 -1.13 1.59; As -3.08 1.48 -0.72"}}}, "+3": {"mean_from_its_crystal_eV": {"r²SCAN": 3.04, "r²SCAN+rVV10": 3.06, "PBEsol": 2.83}, "mean_from_the_free_atom_eV": {"r²SCAN": -4.47, "r²SCAN+rVV10": -4.9, "PBEsol": -5.96, "HSE06": -3.94, "DD-PBE0": -4.26}, "r²SCAN_lowest_sites": {"cell 1": {"from_its_crystal_eV": 2.97, "charge_correction_in_that_eV": 1.05, "film's_bonds_changed": {"broken": {"As–Se": 1, "Ge–Se": 1}, "made": {"As–Se": 1, "Ge–Se": 1}}, "neighbours_Å": "Se 2.52, Ge 2.53, Se 2.54, Se 2.55, Se 2.56, Se 2.58", "guest's_Bader_charge_e": 0.77, "cell's_moment_μB": 2.0, "guest's_Hirshfeld_moment_μB": 1.33, "lowest_empty_level": {"over_the_film's_valence_edge_eV": -0.3, "share_on_the_guest": 0.39}, "atoms_within_3.6_Å_of_the_guest_xyz": "Se 1.55 -1.84 0.76; Ge 1.76 1.75 0.50; Se 0.78 -0.74 -2.30; Se -2.30 -1.00 0.46; Se -1.20 1.96 -1.12; Se -0.69 0.79 2.35; Ge -0.28 1.20 -3.27; Ge -1.47 -1.56 2.82"}, "cell 2": {"from_its_crystal_eV": 3.1, "charge_correction_in_that_eV": 0.99, "film's_bonds_changed": {"broken": {"As–Se": 1, "Ge–Ge": 1, "Ge–Se": 2}, "made": {"As–Se": 1, "Ge–Se": 3}}, "neighbours_Å": "Se 2.33, Se 2.35, Ge 2.47, As 2.48, Se 2.50", "guest's_Bader_charge_e": 0.63, "cell's_moment_μB": 0, "atoms_within_3.6_Å_of_the_guest_xyz": "Se -0.01 -2.19 -0.80; Se 0.58 1.70 -1.52; Ge -2.36 0.60 -0.43; As 2.40 -0.32 0.53; Se -0.69 -0.20 2.40"}}}, "+4": {"mean_from_its_crystal_eV": {"r²SCAN": 4.53, "r²SCAN+rVV10": 4.55, "PBEsol": 4.2}, "mean_from_the_free_atom_eV": {"r²SCAN": -2.97, "r²SCAN+rVV10": -3.41, "PBEsol": -4.59, "HSE06": -2.33, "DD-PBE0": -2.7}, "r²SCAN_lowest_sites": {"cell 1": {"from_its_crystal_eV": 4.4, "charge_correction_in_that_eV": 1.92, "film's_bonds_changed": {"broken": {"As–Se": 1, "Ge–Se": 1}, "made": {"As–Se": 1, "Ge–Se": 1}}, "neighbours_Å": "Se 2.53, Se 2.53, Se 2.55, Se 2.57, Ge 2.59, Se 2.59", "guest's_Bader_charge_e": 0.89, "cell's_moment_μB": 3.0, "guest's_Hirshfeld_moment_μB": 1.89, "lowest_empty_level": {"over_the_film's_valence_edge_eV": -0.83, "share_on_the_guest": 0.44}, "atoms_within_3.6_Å_of_the_guest_xyz": "Se 1.53 -1.89 0.71; Se -2.29 -0.99 0.43; Se 0.79 -0.72 -2.31; Se -0.69 0.80 2.34; Ge 1.78 1.82 0.49; Se -1.18 1.99 -1.17; Ge -0.26 1.20 -3.32; Ge -1.48 -1.55 2.83"}, "cell 2": {"from_its_crystal_eV": 4.66, "charge_correction_in_that_eV": 1.81, "film's_bonds_changed": {"broken": {"As–Se": 1, "Ge–Ge": 1, "Ge–Se": 2}, "made": {"As–Se": 1, "Ge–Se": 3}}, "neighbours_Å": "Se 2.33, Se 2.34, As 2.48, Ge 2.50, Se 2.50", "guest's_Bader_charge_e": 0.69, "cell's_moment_μB": 1.0, "guest's_Hirshfeld_moment_μB": 0.38, "atoms_within_3.6_Å_of_the_guest_xyz": "Se -0.06 -2.21 -0.76; Se 0.51 1.67 -1.56; As 2.38 -0.36 0.60; Ge -2.39 0.60 -0.42; Se -0.73 -0.25 2.38"}}}, "+5": {"mean_from_its_crystal_eV": {"r²SCAN": 6.01, "r²SCAN+rVV10": 6.02, "PBEsol": 5.44}, "mean_from_the_free_atom_eV": {"r²SCAN": -1.49, "r²SCAN+rVV10": -1.94, "PBEsol": -3.34, "HSE06": -1.01, "DD-PBE0": -1.37}, "r²SCAN_lowest_sites": {"cell 1": {"from_its_crystal_eV": 5.7, "charge_correction_in_that_eV": 2.64, "film's_bonds_changed": {"broken": {"As–Se": 1, "Ge–Se": 1}, "made": {"As–Se": 1, "Ge–Se": 1}}, "neighbours_Å": "Se 2.53, Se 2.54, Se 2.55, Se 2.57, Se 2.59, Ge 2.59", "guest's_Bader_charge_e": 0.9, "cell's_moment_μB": 2.0, "guest's_Hirshfeld_moment_μB": 1.91, "atoms_within_3.6_Å_of_the_guest_xyz": "Se 1.54 -1.88 0.71; Se -2.29 -0.99 0.43; Se 0.78 -0.74 -2.31; Se -0.70 0.80 2.34; Se -1.16 1.99 -1.18; Ge 1.78 1.82 0.50; Ge -1.47 -1.56 2.83; Ge -0.26 1.19 -3.33"}, "cell 2": {"from_its_crystal_eV": 6.33, "charge_correction_in_that_eV": 2.98, "film's_bonds_changed": {"broken": {"As–Se": 1, "Ge–Se": 1}, "made": {"As–Se": 3, "Ge–Se": 2}}, "neighbours_Å": "Ge 2.39, As 2.55, Se 2.56, Ge 2.58, As 2.59, Se 2.64, As 2.66, Se 2.67", "guest's_Bader_charge_e": 0.38, "cell's_moment_μB": 0, "atoms_within_3.6_Å_of_the_guest_xyz": "Ge 2.29 -0.66 -0.08; As -1.47 -2.06 -0.31; Se -0.45 -0.94 -2.34; Ge 1.25 1.49 -1.69; As 0.49 -1.67 1.92; Se -0.10 0.54 2.58; As -2.66 0.08 -0.01; Se 0.28 2.65 0.21; Ge 1.88 1.92 1.95"}}}}, "doubts": ["Some of these results are doubtful; see the notes after them."], "notes_on_the_results": {"doubts": ["No lower charge than the stablest was tried.", "At charge 0 in cell 1, the guest binds to or undoes a flaw of the cell's own (Ge with 2 bonds, Se with 1 bonds), which may hold some of the charge, and may be rarer in a real film.", "At charge 0 in cell 2, in r²SCAN, r²SCAN+rVV10 and PBEsol, a hole lies in the film, or in a new bond between its anions.", "At charge 0 in cell 2, in HSE06 and DD-PBE0, much of the spin lies in the film, away from the guest.", "At charge 0 in cell 2, the guest binds to or undoes a flaw of the cell's own (Se with 1 bonds, Se with 3 bonds), which may hold some of the charge, and may be rarer in a real film.", "At charge +1 in cell 1, the guest binds to or undoes a flaw of the cell's own (As with 4 bonds, Se with 1 bonds), which may hold some of the charge, and may be rarer in a real film.", "At charge +1 in cell 1, the film ends 0.21 eV lower in r²SCAN once the guest is taken out again, and that gain isn't counted.", "At charge +1 in cell 2, the guest binds to or undoes a flaw of the cell's own (Ge with 3 bonds, Se with 1 bonds, Se with 3 bonds), which may hold some of the charge, and may be rarer in a real film.", "At charge +2 in cell 1, the guest binds to or undoes a flaw of the cell's own (Ge with 2 bonds, Ge with 3 bonds, Se with 3 bonds), which may hold some of the charge, and may be rarer in a real film.", "At charge +2 in cell 2, in r²SCAN, r²SCAN+rVV10, PBEsol, HSE06 and DD-PBE0, a hole lies in the film, or in a new bond between its anions.", "At charge +2 in cell 2, the guest binds to or undoes a flaw of the cell's own (Se with 1 bonds, Se with 3 bonds), which may hold some of the charge, and may be rarer in a real film.", "At charge +3 in cell 1, the guest binds to or undoes a flaw of the cell's own (Ge with 2 bonds, Ge with 3 bonds, Se with 3 bonds), which may hold some of the charge, and may be rarer in a real film.", "At charge +3 in cell 2, the guest binds to or undoes a flaw of the cell's own (Ge with 3 bonds, Se with 1 bonds, Se with 3 bonds), which may hold some of the charge, and may be rarer in a real film.", "At charge +4 in cell 1, in r²SCAN, r²SCAN+rVV10 and PBEsol, much of the spin lies in the film, away from the guest.", "At charge +4 in cell 1, the guest binds to or undoes a flaw of the cell's own (Ge with 2 bonds, Ge with 3 bonds, Se with 3 bonds), which may hold some of the charge, and may be rarer in a real film.", "At charge +4 in cell 2, in PBEsol, a hole lies in the film, or in a new bond between its anions.", "At charge +4 in cell 2, the guest binds to or undoes a flaw of the cell's own (Ge with 3 bonds, Se with 1 bonds, Se with 3 bonds), which may hold some of the charge, and may be rarer in a real film.", "At charge +5 in cell 1, in r²SCAN, r²SCAN+rVV10, PBEsol, HSE06 and DD-PBE0, a hole lies in the film, or in a new bond between its anions.", "At charge +5 in cell 1, the program questions the state or energy in DD-PBE0 (gap_may_close).", "At charge +5 in cell 1, the guest binds to or undoes a flaw of the cell's own (Ge with 2 bonds, Ge with 3 bonds, Se with 3 bonds), which may hold some of the charge, and may be rarer in a real film.", "At charge +5 in cell 2, the guest binds to or undoes a flaw of the cell's own (Ge with 3 bonds, Se with 1 bonds, Se with 3 bonds), which may hold some of the charge, and may be rarer in a real film.", "At charge +5, the cells' sites rank quite differently in PBEsol than in r²SCAN, so the mean there is probably too high, and its levels unsure."]}, "run_times": ["the guest's starting places, by geometry alone, 2 runs: 9 to 19 s each on 4 vCPUs (AMD EPYC 9755).", "relaxations with a learned potential, and not DFT, 24 runs (101 atoms): 2 to 16 s each on one shared H100.", "relaxations at each charge, in r²SCAN at the searches' cutoff, in our DFT code, 2 runs (101 atoms): 479 to 523 s each on one H100.", "single points in r²SCAN, then r²SCAN+rVV10, then PBEsol, with the search for lower states, in our DFT code, 14 runs (100 to 101 atoms): 223 to 1,585 s each on 8 vCPUs (AMD EPYC, AMD EPYC 9755, Intel Xeon).", "single points in HSE06, then DD-PBE0, with the search for lower states, in our DFT code, 2 runs (100 atoms): 1,172 to 3,849 s each on 16 vCPUs (AMD EPYC, Intel Xeon).", "single points in HSE06, then DD-PBE0, with the search for lower states, in our DFT code, 12 runs (101 atoms): 42 to 85 s each on one H100.", "relaxations of the film with the guest taken out, in r²SCAN at the searches' cutoff, in our DFT code, 2 runs (100 atoms): 2,823 to 3,106 s each on 4 vCPUs (AMD EPYC 9755).", "single points in r²SCAN, with the search for lower states, in our DFT code, 2 runs (100 atoms): 465 to 839 s each on 8 vCPUs (AMD EPYC 9755).", "relaxations at each charge, in r²SCAN at the searches' cutoff, in our DFT code (101 atoms): 4,359 s on 4 vCPUs (AMD EPYC 9755).", "the free atom in r²SCAN, in our DFT code (1 atoms): 25 s on 8 vCPUs (AMD EPYC).", "the free atom in r²SCAN+rVV10, in our DFT code (1 atoms): 38 s on 8 vCPUs (AMD EPYC).", "the free atom in PBEsol, in our DFT code (1 atoms): 18 s on 8 vCPUs (AMD EPYC).", "the free atom in HSE06, in our DFT code (1 atoms): 29 s on 8 vCPUs (AMD EPYC).", "the free atom in DD-PBE0, in our DFT code (1 atoms): 51 s on 8 vCPUs (AMD EPYC 9755).", "the guest's own crystal, relaxed in r²SCAN, in our DFT code (2 atoms): 18 s on 8 vCPUs (AMD EPYC).", "the guest's own crystal, relaxed in r²SCAN+rVV10, in our DFT code (2 atoms): 19 s on 8 vCPUs (AMD EPYC).", "the guest's own crystal, relaxed in PBEsol, in our DFT code (2 atoms): 13 s on 8 vCPUs (AMD EPYC)."]}